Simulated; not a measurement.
{"formula": "Y2Pd4AlSn3", "space_group": "P-4m2", "property": "Mössbauer parameters", "of": {"nucleus": "119Sn"}, "method": {"name": "r²SCAN", "program": "dft", "known_error": "In our tests its isomer shifts missed 27 measured ones by 0.12 mm/s on average, and its splittings were typically a quarter off, and too large for tin(II)."}, "notes": ["The parameters are for atoms at rest. Velocities are for the γ ray of 23.87 keV. The splitting has the sign of eQVzz, for the excited level's tabulated quadrupole moment Q of −132 mb (Stone, IAEA, INDC(NDS)-0833, 2021). A site's number counts its element's sites in the structure's order.", "The isomer shift is against CaSnO₃ or SnO₂, from the density at the nucleus by a straight line that is fitted to the measured shifts of 27 sites. How well it ranks similar crystals hasn't been tested.", "Spin–orbit coupling is left out, which can move the gradients at and beside Sn. In our tests it moved some heavy elements' by next to nothing, and Bi's in Bi₂Se₃ by over half.", "Where the asymmetry is near 1, the signs and Vzz's axis say little."], "values": {"sites": {"Sn1": {"isomer_shift_mm_per_s": 1.49, "quadrupole_splitting_mm_per_s": 0.36, "Vzz_1e21_V_per_m2": -4.29, "asymmetry": 0, "Vzz_axis": "along c"}, "Sn2": {"isomer_shift_mm_per_s": 1.64, "quadrupole_splitting_mm_per_s": 0.06, "Vzz_1e21_V_per_m2": -0.65, "asymmetry": 0.84, "Vzz_axis": "along c (towards a neighbouring Pd)"}}, "mean_isomer_shift_mm_per_s": 1.59}, "structure": {"cell": {"a": 4.356, "c": 10.939}, "sites": [["Y", "2g", 0, 0.5, 0.2534], ["Pd", "1a", 0, 0, 0], ["Pd", "1b", 0.5, 0.5, 0], ["Pd", "2g", 0, 0.5, 0.6295], ["Al", "1c", 0.5, 0.5, 0.5], ["Sn", "1d", 0, 0, 0.5], ["Sn", "2g", 0, 0.5, 0.8642]], "relaxed_in": "r²SCAN", "starting_structure": "a guess, made by putting other elements into a known structure and scaling its cell"}, "ground_state": {"method": "r²SCAN", "program": "dft", "energy_above_hull_meV_per_atom": 90, "magnetic_order": "none"}, "notes_on_the_results": {"notes": ["At Sn2, a coarser mesh of k-points changes the quadrupole splitting by 0.01 mm/s.", "By Löwdin's projections, Sn1's valence shell holds 1.25 s and 2.94 p electrons, of which the p orbital along the axis of Vzz holds 1.07 electrons, and the two across it 0.94 each on average; Sn2's valence shell holds 1.36 s and 2.99 p electrons, of which the p orbital along the axis of Vzz holds 0.95 electrons, and the two across it 1.02 each on average. These counts move charge from anions to cations, so they compare only between sites with like neighbours, and to about 0.03 electron. In our tests an imbalance of under 0.2 electron followed the gradient poorly. In a few test crystals an s electron was worth about +3.6 mm/s of shift, and a p electron −0.4."]}, "run_times": {"this_property": ["r²SCAN single point with electric field gradients, 2 runs (10 atoms): 17 s (968 k-points) and 28 s (1,960 k-points) on 16 vCPUs (AMD EPYC).", "r²SCAN single point (10 atoms, 432 k-points): 54 s on 4 vCPUs (AMD EPYC).", "Together these used 16 vCPU-minutes."]}}